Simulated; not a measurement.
{"material": "amorphous Al₀.₆B₀.₄O₀.₉₁N₀.₃₉ on Ge", "family": "amorphous insulators on silicon, germanium and other cubic channels", "design": {"channel": "Ge", "host": "Al", "guest": "B", "share": 0.4, "nitrogen": 0.3}, "what": "one cell of amorphous Al₀.₆B₀.₄O₀.₉₁N₀.₃₉", "formula": "Al36B24N24O54", "method": "Quenched from the melt with the learned potential PET-MAD, which also gave the vibrations, and relaxed with its cell in r²SCAN (our DFT code). The gap with vibrations is from one snapshot, so its difference from the gap at rest is noisy. A gap is at Γ. It passes over one filled level for every 20 anions, and up to as many empty ones that are spread over fewer than ten atoms. The optical permittivity is from r²SCAN in VASP.", "check_against_measurements": {"summary": "This method failed its check, against internal photoemission from one group on 12 channels and photoemission from seven groups on silicon. Between channels, a change in the insulator's conduction edge over the channel's valence edge was 0.68 eV off (root mean square), where 0.5 was allowed and predicting no change gives 0.70. A change of insulator was 0.69 eV off for electrons, against 0.64, and 0.87 for holes, against 0.92. Without silica, both were about twice as far off as predicting no change. Against internal photoemission, the conduction edges of insulators other than silica lay 0.5 eV too low on silicon, on average, and 0.5 eV too high on germanium. Barriers for holes were 0.7 eV too high on average, and Al₂O₃'s and HfO₂'s on silicon 0.9 to 2.3 eV too high. Nine of the alloy channels weren't compared, SiGe among them. The channel's gap, which the barrier for electrons subtracts, is unchecked, as are the density, the permittivity and the bonds.", "properties": {}}, "caveats": ["By our own rule, a cell is partly crystallised if its cations' strongest Bragg peak is over half a perfect crystal's. Glassy ones have 0.15 to 0.4 of it, and some lie between.", "The hybrid's gaps of these glasses can miss those of real films by about 2 eV either way. Silica's is 9.9 eV against a measured 8.9 (Afanas'ev and Stesmans, 2000)."], "quench_ps": 14.1, "partly_crystallised": false, "density_g_cm3": 2.386, "optical_permittivity_zz": 2.685, "gap_ev": {"r2scan": 4.274, "hse06": 5.281, "dielectric_dependent_pbe0": 7.103, "dielectric_dependent_pbe0_with_vibrations": 6.864}, "cations": {"Al": {"anions_around": 4.139, "median_bond_angstrom": 1.824}, "B": {"anions_around": 2.917, "median_bond_angstrom": 1.41}}, "largest_force_left_ev_angstrom": 0.018, "structure_from_learned_potential": {"lattice_angstrom": [[11.914, 0.0, 0.0], [0.0, 11.914, 0.0], [0.0, 0.0, 11.914]], "sites_fractional": [["O", 0.0515, 0.593, 0.9325], ["Al", 0.1466, 0.7032, 0.8919], ["Al", 0.7058, 0.4254, 0.6531], ["Al", 0.514, 0.6244, 0.3652], ["O", 0.6087, 0.8511, 0.979], ["O", 0.6443, 0.5926, 0.981], ["Al", 0.6568, 0.8034, 0.4947], ["Al", 0.0778, 0.1705, 0.7084], ["N", 0.6011, 0.3799, 0.8007], ["B", 0.0018, 0.984, 0.1467], ["O", 0.3967, 0.9613, 0.0153], ["O", 0.8479, 0.5068, 0.6377], ["B", 0.2211, 0.9835, 0.1813], ["Al", 0.7806, 0.8106, 0.2097], ["N", 0.691, 0.6858, 0.1653], ["Al", 0.6625, 0.5111, 0.8629], ["N", 0.1479, 0.6399, 0.5626], ["B", 0.3488, 0.9208, 0.5779], ["O", 0.462, 0.711, 0.2709], ["Al", 0.1165, 0.5586, 0.4344], ["O", 0.622, 0.5247, 0.3396], ["O", 0.2704, 0.2743, 0.2353], ["O", 0.4939, 0.3306, 0.2929], ["Al", 0.2314, 0.4749, 0.802], ["N", 0.3779, 0.0053, 0.5152], ["B", 0.4037, 0.8893, 0.7539], ["O", 0.4104, 0.7999, 0.8306], ["Al", 0.2089, 0.303, 0.3681], ["B", 0.7215, 0.6435, 0.0501], ["Al", 0.2848, 0.0487, 0.9673], ["B", 0.3075, 0.2798, 0.7133], ["Al", 0.4823, 0.365, 0.6893], ["N", 0.1104, 0.9414, 0.1983], ["O", 0.4431, 0.6125, 0.6886], ["N", 0.2168, 0.6377, 0.7699], ["O", 0.101, 0.4942, 0.7013], ["N", 0.6817, 0.2819, 0.9744], ["O", 0.763, 0.9188, 0.0965], ["O", 0.3528, 0.156, 0.9032], ["B", 0.6542, 0.9508, 0.3675], ["Al", 0.8184, 0.3206, 0.9104], ["O", 0.5808, 0.1745, 0.8446], ["O", 0.0094, 0.4441, 0.0335], ["B", 0.0999, 0.4949, 0.9808], ["B", 0.1513, 0.5988, 0.6725], ["B", 0.8842, 0.1112, 0.8644], ["O", 0.761, 0.4562, 0.1536], ["Al", 0.6715, 0.1223, 0.9566], ["Al", 0.9952, 0.1045, 0.3472], ["O", 0.8881, 0.8658, 0.7431], ["O", 0.6491, 0.2742, 0.4095], ["B", 0.3222, 0.4931, 0.4082], ["Al", 0.4646, 0.8445, 0.9599], ["O", 0.896, 0.6724, 0.7914], ["O", 0.8557, 0.9547, 0.5719], ["O", 0.5613, 0.8946, 0.1669], ["Al", 0.794, 0.6422, 0.6771], ["Al", 0.3786, 0.163, 0.527], ["Al", 0.9848, 0.4373, 0.6155], ["O", 0.0364, 0.8046, 0.8569], ["Al", 0.3457, 0.706, 0.7248], ["B", 0.9394, 0.7813, 0.7954], ["Al", 0.4059, 0.2862, 0.1825], ["O", 0.8652, 0.1718, 0.3887], ["Al", 0.0427, 0.8593, 0.3122], ["O", 0.2446, 0.7151, 0.9963], ["O", 0.2214, 0.0835, 0.1041], ["O", 0.8835, 0.2966, 0.0434], ["Al", 0.7393, 0.5533, 0.2546], ["N", 0.8082, 0.052, 0.9383], ["N", 0.5774, 0.9352, 0.4575], ["Al", 0.0489, 0.9569, 0.9084], ["O", 0.6023, 0.0414, 0.0516], ["N", 0.7619, 0.7724, 0.6036], ["Al", 0.5411, 0.7436, 0.1584], ["Al", 0.7988, 0.1138, 0.2608], ["O", 0.3437, 0.5567, 0.0778], ["Al", 0.5761, 0.191, 0.3048], ["Al", 0.7866, 0.281, 0.4547], ["N", 0.2093, 0.4596, 0.9564], ["N", 0.9866, 0.2904, 0.6685], ["O", 0.19, 0.9651, 0.8993], ["B", 0.0825, 0.7298, 0.5157], ["O", 0.4729, 0.1493, 0.192], ["N", 0.9631, 0.9495, 0.0366], ["O", 0.9933, 0.0821, 0.8354], ["O", 0.2074, 0.2299, 0.7315], ["Al", 0.5072, 0.5696, 0.5714], ["O", 0.0489, 0.8186, 0.5746], ["Al", 0.7439, 0.3229, 0.1132], ["O", 0.3235, 0.9599, 0.2224], ["N", 0.0565, 0.7063, 0.3924], ["O", 0.5712, 0.6826, 0.4917], ["O", 0.8156, 0.4138, 0.3911], ["B", 0.8756, 0.2714, 0.6589], ["Al", 0.4508, 0.0059, 0.15], ["O", 0.8774, 0.5898, 0.3369], ["N", 0.776, 0.2905, 0.61], ["B", 0.4891, 0.0143, 0.4634], ["B", 0.9936, 0.332, 0.06], ["B", 0.8302, 0.8655, 0.6359], ["O", 0.8457, 0.2119, 0.8188], ["O", 0.8175, 0.4651, 0.8798], ["O", 0.2783, 0.2481, 0.4774], ["B", 0.9015, 0.4854, 0.4041], ["B", 0.9467, 0.6918, 0.3316], ["O", 0.6761, 0.5717, 0.7297], ["O", 0.369, 0.3629, 0.062], ["O", 0.7146, 0.8519, 0.3468], ["O", 0.7102, 0.2173, 0.2047], ["O", 0.4938, 0.1256, 0.4253], ["O", 0.0988, 0.2056, 0.3179], ["B", 0.8459, 0.9729, 0.0221], ["N", 0.2202, 0.461, 0.3774], ["B", 0.3354, 0.6651, 0.0425], ["B", 0.3087, 0.4537, 0.0341], ["O", 0.0775, 0.0597, 0.6202], ["Al", 0.0034, 0.9576, 0.5563], ["Al", 0.4431, 0.1302, 0.7957], ["O", 0.8305, 0.6596, 0.0182], ["N", 0.5721, 0.4292, 0.5712], ["N", 0.9179, 0.7815, 0.2634], ["B", 0.6333, 0.9277, 0.066], ["O", 0.435, 0.7278, 0.0491], ["N", 0.9988, 0.4705, 0.4663], ["Al", 0.5641, 0.3997, 0.4096], ["O", 0.4556, 0.9853, 0.7722], ["Al", 0.9014, 0.5827, 0.9207], ["N", 0.339, 0.8459, 0.6584], ["Al", 0.1606, 0.1975, 0.1775], ["N", 0.4228, 0.5265, 0.4403], ["N", 0.4136, 0.217, 0.67], ["N", 0.3369, 0.3948, 0.7337], ["O", 0.0286, 0.974, 0.4109], ["O", 0.0747, 0.2636, 0.0856], ["N", 0.931, 0.0543, 0.2157], ["O", 0.6723, 0.0485, 0.3104], ["B", 0.6132, 0.2859, 0.8729]]}, "structure_after_r2scan": {"lattice_angstrom": [[11.786, 0.088, -0.06], [0.088, 11.806, -0.065], [-0.06, -0.065, 12.16]], "sites_fractional": [["O", 0.0509, 0.5924, 0.9272], ["Al", 0.1448, 0.706, 0.8919], ["Al", 0.7052, 0.4276, 0.6519], ["Al", 0.5134, 0.6262, 0.3623], ["O", 0.6134, 0.8521, 0.9743], ["O", 0.6446, 0.5905, 0.9814], ["Al", 0.6561, 0.8037, 0.4926], ["Al", 0.078, 0.1695, 0.7125], ["N", 0.5996, 0.3803, 0.8007], ["B", 0.0044, 0.9815, 0.1509], ["O", 0.3995, 0.9603, 0.0145], ["O", 0.8465, 0.5079, 0.6361], ["B", 0.2255, 0.9793, 0.181], ["Al", 0.7815, 0.8096, 0.2099], ["N", 0.6923, 0.6829, 0.1648], ["Al", 0.6607, 0.5132, 0.8609], ["N", 0.1539, 0.6385, 0.5632], ["B", 0.3464, 0.9262, 0.5815], ["O", 0.4597, 0.7097, 0.2664], ["Al", 0.1183, 0.5576, 0.4366], ["O", 0.6237, 0.5253, 0.3397], ["O", 0.2709, 0.2686, 0.2393], ["O", 0.4916, 0.3328, 0.2926], ["Al", 0.2287, 0.4771, 0.801], ["N", 0.3771, 0.0075, 0.5168], ["B", 0.4048, 0.8918, 0.7546], ["O", 0.4109, 0.8011, 0.8289], ["Al", 0.208, 0.3017, 0.3678], ["B", 0.7227, 0.6408, 0.0511], ["Al", 0.2849, 0.0466, 0.9682], ["B", 0.3063, 0.2839, 0.7133], ["Al", 0.4822, 0.3668, 0.6882], ["N", 0.115, 0.9387, 0.2035], ["O", 0.4381, 0.6187, 0.6796], ["N", 0.2131, 0.6423, 0.7695], ["O", 0.0998, 0.4965, 0.7003], ["N", 0.679, 0.2848, 0.9755], ["O", 0.766, 0.9169, 0.0962], ["O", 0.3483, 0.1522, 0.8997], ["B", 0.6531, 0.9504, 0.3667], ["Al", 0.8177, 0.3224, 0.9137], ["O", 0.5791, 0.1746, 0.8473], ["O", 0.0102, 0.4451, 0.0302], ["B", 0.0999, 0.494, 0.9765], ["B", 0.1512, 0.6008, 0.6722], ["B", 0.8844, 0.1109, 0.8687], ["O", 0.764, 0.4545, 0.1563], ["Al", 0.6702, 0.1223, 0.958], ["Al", 0.9963, 0.1013, 0.3497], ["O", 0.8853, 0.8698, 0.7403], ["O", 0.6472, 0.2746, 0.4088], ["B", 0.3223, 0.4931, 0.4006], ["Al", 0.4681, 0.8428, 0.9567], ["O", 0.8898, 0.6759, 0.7929], ["O", 0.855, 0.9555, 0.5704], ["O", 0.5653, 0.8911, 0.1616], ["Al", 0.7907, 0.6438, 0.6776], ["Al", 0.3776, 0.1668, 0.5291], ["Al", 0.9852, 0.4371, 0.6151], ["O", 0.0303, 0.807, 0.8594], ["Al", 0.3409, 0.7114, 0.723], ["B", 0.9337, 0.785, 0.7959], ["Al", 0.4044, 0.2854, 0.1841], ["O", 0.8649, 0.1698, 0.3893], ["Al", 0.0457, 0.8576, 0.3146], ["O", 0.2447, 0.7138, 0.9949], ["O", 0.2201, 0.0792, 0.1034], ["O", 0.8841, 0.2969, 0.0442], ["Al", 0.7409, 0.5517, 0.2561], ["N", 0.8094, 0.0503, 0.9408], ["N", 0.5768, 0.9365, 0.4554], ["Al", 0.05, 0.957, 0.9134], ["O", 0.6035, 0.0418, 0.0525], ["N", 0.7608, 0.773, 0.6014], ["Al", 0.5405, 0.7408, 0.158], ["Al", 0.798, 0.1126, 0.2624], ["O", 0.3503, 0.5533, 0.0696], ["Al", 0.5738, 0.191, 0.3062], ["Al", 0.7853, 0.2803, 0.4542], ["N", 0.2105, 0.4583, 0.952], ["N", 0.985, 0.2896, 0.6693], ["O", 0.1924, 0.9574, 0.9025], ["B", 0.0853, 0.7294, 0.5186], ["O", 0.474, 0.1483, 0.193], ["N", 0.9676, 0.9508, 0.0409], ["O", 0.9957, 0.0815, 0.8403], ["O", 0.2055, 0.2354, 0.734], ["Al", 0.5034, 0.5724, 0.5666], ["O", 0.0488, 0.8173, 0.5781], ["Al", 0.7423, 0.3215, 0.1134], ["O", 0.3309, 0.9574, 0.2186], ["N", 0.0589, 0.7061, 0.3961], ["O", 0.5677, 0.6847, 0.4884], ["O", 0.8169, 0.4126, 0.3939], ["B", 0.8747, 0.2711, 0.6527], ["Al", 0.4561, 0.0054, 0.1462], ["O", 0.8794, 0.5883, 0.3392], ["N", 0.7733, 0.2894, 0.6065], ["B", 0.487, 0.0167, 0.4624], ["B", 0.9941, 0.334, 0.062], ["B", 0.8289, 0.867, 0.6337], ["O", 0.845, 0.2118, 0.8251], ["O", 0.8172, 0.4658, 0.8775], ["O", 0.2757, 0.2541, 0.4808], ["B", 0.9032, 0.4843, 0.4068], ["B", 0.9487, 0.6909, 0.3338], ["O", 0.6744, 0.573, 0.7305], ["O", 0.3658, 0.3567, 0.0639], ["O", 0.7139, 0.8496, 0.3453], ["O", 0.7101, 0.2176, 0.2051], ["O", 0.4894, 0.1281, 0.4244], ["O", 0.0988, 0.2025, 0.3199], ["B", 0.8487, 0.9725, 0.0244], ["N", 0.2196, 0.4614, 0.3689], ["B", 0.3384, 0.6632, 0.0374], ["B", 0.3094, 0.4497, 0.0302], ["O", 0.0786, 0.0581, 0.6248], ["Al", 0.0042, 0.9575, 0.5574], ["Al", 0.4418, 0.1305, 0.7955], ["O", 0.8316, 0.6592, 0.0188], ["N", 0.5696, 0.4302, 0.5708], ["N", 0.9209, 0.7789, 0.2637], ["B", 0.6376, 0.926, 0.0631], ["O", 0.4388, 0.7265, 0.0449], ["N", 0.0012, 0.4691, 0.4695], ["Al", 0.5612, 0.402, 0.4093], ["O", 0.462, 0.9854, 0.7711], ["Al", 0.8996, 0.5852, 0.9178], ["N", 0.3344, 0.8534, 0.6618], ["Al", 0.1596, 0.1922, 0.1819], ["N", 0.4234, 0.5264, 0.4347], ["N", 0.4131, 0.2179, 0.6712], ["N", 0.3365, 0.3993, 0.7322], ["O", 0.0321, 0.9717, 0.4148], ["O", 0.0763, 0.2678, 0.0952], ["N", 0.9312, 0.0493, 0.2207], ["O", 0.6706, 0.0485, 0.3106], ["B", 0.6109, 0.2877, 0.8739]]}, "run_times": ["r²SCAN and HSE06 on the channel's crystal in our DFT code (8 atoms): 44 s on 16 vCPUs (Intel Xeon).", "melt, quench and vibrations of the glass with PET-MAD, 6 runs (138 atoms): 2,844 to 3,070 s each on 4 vCPUs (AMD EPYC).", "r²SCAN relaxation of the glass in our DFT code, 6 runs (138 atoms): 166 to 634 s each on 16 vCPUs (AMD EPYC, Intel Xeon).", "levels of the glass in our DFT code, once with HSE06 and twice with dielectric-dependent PBE0, 6 runs (138 atoms): 172 to 246 s each on 16 vCPUs (AMD EPYC, Intel Xeon).", "melt and quench of the insulator on the channel with PET-MAD, 10 runs (268 atoms): 653 to 1,098 s each on 16 vCPUs (Intel Xeon).", "r²SCAN relaxation of the stack in our DFT code, 10 runs (268 atoms): 313 to 1,030 s each on 16 vCPUs (AMD EPYC, Intel Xeon)."]}